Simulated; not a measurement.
{"material": "monolayer WSe₂ on CoSi₂(111)", "family": "contacts to monolayer semiconductors", "design": {"channel": "WSe2", "contact": "CoSi2", "face": null}, "system": "monolayer WSe₂ on CoSi₂(111)", "channel": "WSe₂", "contact": "CoSi₂", "contact_structure": "fluorite", "contact_face": "(111)", "method": "One unstrained sheet on a slab of the contact, relaxed in r²SCAN+rVV10 by our DFT code, with 0.1 eV of Gaussian smearing, from a structure that the learned potential PET-MAD had chosen and relaxed. The free sheet's HSE06 band edges, with spin–orbit shifts from r²SCAN in VASP, are placed by the electrostatic potential at the sheet's innermost atoms. The values are the cells' weighted mean.", "check_against_measurements": {"summary": "Against published spectra of 18 monolayers on clean conductors (such as those of Bruix et al.), hole barriers were 0.20 eV off (root mean square, and 0.64 at worst), and the change from one channel to another 0.13 eV off, while three monolayer transistors' electron barriers (Xing et al. and Liu et al.) were 0.16 to 0.63 eV under the calculated ones. The change from one contact to another is much less sure: in those spectra it was 0.23 eV off, no better than predicting no change (0.20), and in devices, mostly of thicker flakes that were calculated as one sheet, it was 0.34 eV off against 0.42, a gain that rests on one laboratory's series, with only 5 of 14 large calculated changes measured at half their size or more. One more measured contact gave no result, as its relaxation didn't settle. A later comparison, with one spectrum each of MoSSe, WSSe, PtTe₂, phosphorene, arsenene and PbI₂ (such as that of Sakano et al.), was worse: their hole barriers were 0.38 eV off (0.73 for phosphorene), and a change of channel 0.41 eV, against 0.73 for predicting none. Beyond those, only the dichalcogenides of Mo and W, PtSe₂, InSe and GaSe were compared. The other properties, the metallic compounds and most of the other contacts weren't.", "properties": {"electron barrier": {"bar": "missed, with an error of 0.23 eV in a change of contact in spectra, against 0.20 for predicting no change, though it met the bar in devices and, over all the spectra, for a change of channel", "least_change_taken_as_resolved": "0.45 eV"}, "hole barrier": {"bar": "missed, with an error of 0.23 eV in a change of contact in spectra, against 0.20 for predicting no change, though it met the bar in devices and, over all the spectra, for a change of channel", "least_change_taken_as_resolved": "0.45 eV"}}, "failed": {"a barrier's change between two contacts, against spectra": "an error in a change of 0.23 eV, against a bar of 0.40 and 0.20 for predicting no change, though it beat that against devices"}}, "limits": "This is an ideal, clean and static contact to an undoped sheet, unlike a metal that is evaporated straight onto one. The free sheet's edges are moved rigidly, which leaves out the contact's screening of the gap and the mixing of their states. Barriers read from transistors can be far lower. Only pure Fe, Co and Ni have spin, and no charge density wave is looked for, though a contact's free top layer can relax into one. The sheet can shift one thin slab's work function by up to about 0.3 eV.", "definitions": "The electron barrier is the sheet's conduction edge less the Fermi level, and the hole barrier the Fermi level less its valence edge. The spacing is between the two facing planes of atoms. The work of separation parts the two without letting either relax.", "free_sheet": {"structure": "2H", "lattice_A": [3.299, 3.299], "ionisation_energy_eV": 5.229, "electron_affinity_eV": 3.48}, "values": {"electron_barrier_eV": 1.465, "hole_barrier_eV": 0.285, "work_function_of_slab_underside_eV": 5.282, "vacuum_level_change_on_adding_sheet_eV": -0.322, "rigid_work_of_separation_J_per_m2": 0.378, "spacing_between_outer_planes_A": 3.199}, "cells": [{"contact_thickness": "9 planes", "contact_strains": [-0.0032, -0.0032], "area_A2": 84.82, "weight": 0.5, "values": {"electron_barrier_eV": 1.526, "hole_barrier_eV": 0.223, "work_function_of_slab_underside_eV": 5.349, "vacuum_level_change_on_adding_sheet_eV": -0.327, "rigid_work_of_separation_J_per_m2": 0.37, "spacing_between_outer_planes_A": 3.216}, "largest_force_eV_per_A": 0.015, "structure_from_learned_potential": {"cell_A": [[9.896, 0.0, 0.0], [-4.948, 8.57, 0.0], [0.0, 0.0, 28.126]], "symbols": ["W", "Se", "Se", "W", "Se", "Se", "W", "Se", "Se", "W", "Se", "Se", "W", "Se", "Se", "W", "Se", "Se", "W", "Se", "Se", "W", "Se", "Se", "W", "Se", "Se", "Si", "Si", "Si", "Si", "Si", "Si", "Si", "Co", "Co", "Co", "Co", "Co", "Co", "Co", "Si", "Si", "Si", "Si", "Si", "Si", "Si", "Si", "Si", "Si", "Si", "Si", "Si", "Si", "Co", "Co", "Co", "Co", "Co", "Co", "Co", "Si", "Si", "Si", "Si", "Si", "Si", "Si", "Si", "Si", "Si", "Si", "Si", "Si", "Si", "Co", "Co", "Co", "Co", "Co", "Co", "Co", "Si", "Si", "Si", "Si", "Si", "Si", "Si"], "positions_A": [[8.322, 0.287, 19.45], [8.322, 2.187, 21.124], [8.319, 2.194, 17.797], [6.672, 3.144, 19.46], [6.671, 5.05, 21.126], [6.68, 5.05, 17.802], [5.024, 6.001, 19.452], [5.023, 7.905, 21.12], [5.03, 7.908, 17.789], [11.623, 0.286, 19.455], [11.623, 2.189, 21.124], [11.622, 2.189, 17.794], [9.972, 3.141, 19.459], [9.977, 5.047, 21.126], [9.974, 5.042, 17.801], [8.325, 6.0, 19.462], [8.325, 7.906, 21.125], [8.329, 7.902, 17.798], [14.922, 0.287, 19.454], [14.919, 2.19, 21.124], [14.921, 2.193, 17.795], [13.27, 3.144, 19.454], [13.273, 5.049, 21.12], [13.276, 5.045, 17.789], [11.623, 5.999, 19.452], [11.624, 7.903, 21.119], [11.622, 7.902, 17.788], [-0.002, -0.005, 14.445], [3.533, 1.222, 14.437], [0.71, 3.671, 14.436], [-2.124, 6.121, 14.435], [7.069, 2.44, 14.439], [4.237, 4.895, 14.445], [1.415, 7.344, 14.446], [2.828, 3.26, 13.815], [6.359, 4.479, 13.82], [3.533, 6.933, 13.818], [5.654, 0.809, 13.817], [-0.002, 5.713, 13.818], [-2.831, 8.158, 13.817], [-0.703, 2.034, 13.817], [1.416, 1.627, 13.03], [4.947, 2.85, 13.031], [2.12, 5.302, 13.033], [-0.709, 7.752, 13.032], [-1.414, 4.076, 13.035], [5.652, 6.523, 13.035], [7.777, 0.402, 13.034], [3.534, 6.938, 11.522], [-2.828, 8.162, 11.522], [-0.707, 2.041, 11.522], [6.362, 4.489, 11.522], [5.655, 0.816, 11.522], [2.828, 3.265, 11.522], [0.0, 5.714, 11.522], [1.414, 1.632, 10.731], [4.948, 2.857, 10.731], [2.121, 5.306, 10.731], [-0.707, 7.754, 10.731], [-1.414, 4.081, 10.731], [5.655, 6.53, 10.731], [7.776, 0.408, 10.731], [0.0, 0.0, 9.934], [3.534, 1.224, 9.934], [0.707, 3.673, 9.934], [-2.121, 6.122, 9.934], [7.069, 2.449, 9.934], [4.241, 4.897, 9.934], [1.414, 7.346, 9.934], [2.121, 5.306, 8.42], [5.655, 6.53, 8.42], [7.776, 0.408, 8.42], [4.948, 2.857, 8.42], [-0.707, 7.754, 8.42], [1.414, 1.632, 8.42], [-1.414, 4.081, 8.42], [0.0, 0.0, 7.626], [3.534, 1.224, 7.626], [0.707, 3.673, 7.626], [-2.121, 6.122, 7.626], [7.069, 2.449, 7.626], [4.241, 4.897, 7.626], [1.414, 7.346, 7.626], [3.534, 6.938, 7.0], [-2.828, 8.162, 7.0], [-0.707, 2.041, 7.0], [6.362, 4.489, 7.0], [5.655, 0.816, 7.0], [2.828, 3.265, 7.0], [0.0, 5.714, 7.0]]}, "structure_after_dft": {"cell_A": [[9.896, 0.0, 0.0], [-4.948, 8.57, 0.0], [0.0, 0.0, 28.126]], "symbols": ["W", "Se", "Se", "W", "Se", "Se", "W", "Se", "Se", "W", "Se", "Se", "W", "Se", "Se", "W", "Se", "Se", "W", "Se", "Se", "W", "Se", "Se", "W", "Se", "Se", "Si", "Si", "Si", "Si", "Si", "Si", "Si", "Co", "Co", "Co", "Co", "Co", "Co", "Co", "Si", "Si", "Si", "Si", "Si", "Si", "Si", "Si", "Si", "Si", "Si", "Si", "Si", "Si", "Co", "Co", "Co", "Co", "Co", "Co", "Co", "Si", "Si", "Si", "Si", "Si", "Si", "Si", "Si", "Si", "Si", "Si", "Si", "Si", "Si", "Co", "Co", "Co", "Co", "Co", "Co", "Co", "Si", "Si", "Si", "Si", "Si", "Si", "Si"], "positions_A": [[8.327, 0.289, 19.407], [8.324, 2.191, 21.077], [8.324, 2.196, 17.746], [6.674, 3.147, 19.412], [6.674, 5.05, 21.079], [6.678, 5.049, 17.747], [5.026, 5.998, 19.408], [5.028, 7.905, 21.071], [5.03, 7.904, 17.744], [11.628, 0.285, 19.405], [11.624, 2.188, 21.073], [11.62, 2.188, 17.734], [9.974, 3.143, 19.412], [9.975, 5.048, 21.078], [9.97, 5.047, 17.747], [8.326, 6.002, 19.414], [8.328, 7.909, 21.074], [8.331, 7.904, 17.737], [14.922, 0.293, 19.405], [14.919, 2.195, 21.073], [14.921, 2.199, 17.735], [13.269, 3.143, 19.404], [13.27, 5.048, 21.072], [13.268, 5.047, 17.742], [11.62, 6.001, 19.409], [11.624, 7.908, 21.072], [11.623, 7.908, 17.744], [0.004, 0.001, 14.528], [3.534, 1.227, 14.536], [0.717, 3.668, 14.523], [-2.121, 6.131, 14.518], [7.062, 2.443, 14.521], [4.237, 4.895, 14.527], [1.415, 7.35, 14.526], [2.832, 3.266, 13.84], [6.361, 4.487, 13.854], [3.535, 6.939, 13.841], [5.653, 0.813, 13.841], [0.001, 5.717, 13.853], [-2.831, 8.166, 13.842], [-0.704, 2.041, 13.849], [1.418, 1.634, 13.047], [4.947, 2.854, 13.047], [2.12, 5.304, 13.052], [-0.71, 7.758, 13.049], [-1.413, 4.082, 13.051], [5.656, 6.529, 13.053], [7.776, 0.41, 13.054], [3.534, 6.938, 11.559], [-2.828, 8.162, 11.559], [-0.707, 2.041, 11.559], [6.362, 4.489, 11.559], [5.655, 0.816, 11.559], [2.828, 3.265, 11.559], [0.0, 5.714, 11.559], [1.414, 1.632, 10.751], [4.948, 2.857, 10.751], [2.121, 5.306, 10.751], [-0.707, 7.754, 10.751], [-1.414, 4.081, 10.751], [5.655, 6.53, 10.751], [7.776, 0.408, 10.751], [0.0, 0.0, 9.938], [3.534, 1.224, 9.938], [0.707, 3.673, 9.938], [-2.121, 6.122, 9.938], [7.069, 2.449, 9.938], [4.241, 4.897, 9.938], [1.414, 7.346, 9.938], [2.121, 5.306, 8.451], [5.655, 6.53, 8.451], [7.776, 0.408, 8.451], [4.948, 2.857, 8.451], [-0.707, 7.754, 8.451], [1.414, 1.632, 8.451], [-1.414, 4.081, 8.451], [0.0, 0.0, 7.649], [3.534, 1.224, 7.649], [0.707, 3.673, 7.649], [-2.121, 6.122, 7.649], [7.069, 2.449, 7.649], [4.241, 4.897, 7.649], [1.414, 7.346, 7.649], [3.534, 6.938, 6.965], [-2.828, 8.162, 6.965], [-0.707, 2.041, 6.965], [6.362, 4.489, 6.965], [5.655, 0.816, 6.965], [2.828, 3.265, 6.965], [0.0, 5.714, 6.965]]}}, {"contact_thickness": "12 planes", "contact_strains": [-0.0032, -0.0032], "area_A2": 84.82, "weight": 0.5, "values": {"electron_barrier_eV": 1.403, "hole_barrier_eV": 0.346, "work_function_of_slab_underside_eV": 5.214, "vacuum_level_change_on_adding_sheet_eV": -0.318, "rigid_work_of_separation_J_per_m2": 0.387, "spacing_between_outer_planes_A": 3.181}, "largest_force_eV_per_A": 0.006, "structure_from_learned_potential": {"cell_A": [[9.896, 0.0, 0.0], [-4.948, 8.57, 0.0], [0.0, 0.0, 31.205]], "symbols": ["W", "Se", "Se", "W", "Se", "Se", "W", "Se", "Se", "W", "Se", "Se", "W", "Se", "Se", "W", "Se", "Se", "W", "Se", "Se", "W", "Se", "Se", "W", "Se", "Se", "Si", "Si", "Si", "Si", "Si", "Si", "Si", "Co", "Co", "Co", "Co", "Co", "Co", "Co", "Si", "Si", "Si", "Si", "Si", "Si", "Si", "Si", "Si", "Si", "Si", "Si", "Si", "Si", "Co", "Co", "Co", "Co", "Co", "Co", "Co", "Si", "Si", "Si", "Si", "Si", "Si", "Si", "Si", "Si", "Si", "Si", "Si", "Si", "Si", "Co", "Co", "Co", "Co", "Co", "Co", "Co", "Si", "Si", "Si", "Si", "Si", "Si", "Si", "Si", "Si", "Si", "Si", "Si", "Si", "Si", "Co", "Co", "Co", "Co", "Co", "Co", "Co", "Si", "Si", "Si", "Si", "Si", "Si", "Si"], "positions_A": [[8.325, 0.286, 22.528], [8.324, 2.186, 24.203], [8.322, 2.193, 20.876], [6.674, 3.144, 22.538], [6.674, 5.049, 24.205], [6.682, 5.05, 20.88], [5.026, 6.001, 22.531], [5.025, 7.904, 24.198], [5.032, 7.907, 20.868], [11.626, 0.286, 22.534], [11.625, 2.189, 24.202], [11.624, 2.188, 20.873], [9.974, 3.141, 22.538], [9.979, 5.047, 24.205], [9.977, 5.042, 20.879], [8.327, 6.0, 22.54], [8.327, 7.906, 24.204], [8.331, 7.901, 20.876], [14.924, 0.287, 22.533], [14.921, 2.19, 24.202], [14.923, 2.192, 20.874], [13.272, 3.143, 22.533], [13.275, 5.048, 24.2], [13.278, 5.045, 20.868], [11.625, 5.998, 22.53], [11.626, 7.903, 24.198], [11.624, 7.901, 20.867], [-0.003, -0.005, 17.518], [3.533, 1.222, 17.51], [0.709, 3.67, 17.51], [-2.125, 6.121, 17.509], [7.068, 2.44, 17.513], [4.237, 4.895, 17.518], [1.415, 7.344, 17.519], [2.827, 3.26, 16.889], [6.358, 4.479, 16.894], [3.532, 6.932, 16.892], [5.654, 0.809, 16.891], [-0.003, 5.712, 16.892], [-2.832, 8.158, 16.891], [-0.703, 2.034, 16.892], [1.415, 1.627, 16.106], [4.946, 2.85, 16.107], [2.12, 5.302, 16.109], [-0.71, 7.752, 16.108], [-1.415, 4.076, 16.111], [5.651, 6.523, 16.111], [7.776, 0.402, 16.11], [3.534, 6.938, 14.597], [-2.828, 8.162, 14.597], [-0.707, 2.041, 14.597], [6.362, 4.489, 14.597], [5.655, 0.816, 14.597], [2.828, 3.265, 14.597], [0.0, 5.714, 14.597], [1.414, 1.632, 13.813], [4.948, 2.857, 13.813], [2.121, 5.306, 13.813], [-0.707, 7.754, 13.813], [-1.414, 4.081, 13.813], [5.655, 6.53, 13.813], [7.776, 0.408, 13.813], [0.0, 0.0, 13.028], [3.534, 1.224, 13.028], [0.707, 3.673, 13.028], [-2.121, 6.122, 13.028], [7.069, 2.449, 13.028], [4.241, 4.897, 13.028], [1.414, 7.346, 13.028], [2.121, 5.306, 11.509], [5.655, 6.53, 11.509], [7.776, 0.408, 11.509], [4.948, 2.857, 11.509], [-0.707, 7.754, 11.509], [1.414, 1.632, 11.509], [-1.414, 4.081, 11.509], [0.0, 0.0, 10.724], [3.534, 1.224, 10.724], [0.707, 3.673, 10.724], [-2.121, 6.122, 10.724], [7.069, 2.449, 10.724], [4.241, 4.897, 10.724], [1.414, 7.346, 10.724], [3.534, 6.938, 9.934], [-2.828, 8.162, 9.934], [-0.707, 2.041, 9.934], [6.362, 4.489, 9.934], [5.655, 0.816, 9.934], [2.828, 3.265, 9.934], [0.0, 5.714, 9.934], [0.707, 3.673, 8.419], [4.241, 4.897, 8.419], [1.414, 7.346, 8.419], [3.534, 1.224, 8.419], [-2.121, 6.122, 8.419], [-4.948, 8.57, 8.419], [7.069, 2.449, 8.419], [3.534, 6.938, 7.626], [-2.828, 8.162, 7.626], [-0.707, 2.041, 7.626], [6.362, 4.489, 7.626], [5.655, 0.816, 7.626], [2.828, 3.265, 7.626], [0.0, 5.714, 7.626], [2.121, 5.306, 7.0], [5.655, 6.53, 7.0], [7.776, 0.408, 7.0], [4.948, 2.857, 7.0], [-0.707, 7.754, 7.0], [1.414, 1.632, 7.0], [-1.414, 4.081, 7.0]]}, "structure_after_dft": {"cell_A": [[9.896, 0.0, 0.0], [-4.948, 8.57, 0.0], [0.0, 0.0, 31.205]], "symbols": ["W", "Se", "Se", "W", "Se", "Se", "W", "Se", "Se", "W", "Se", "Se", "W", "Se", "Se", "W", "Se", "Se", "W", "Se", "Se", "W", "Se", "Se", "W", "Se", "Se", "Si", "Si", "Si", "Si", "Si", "Si", "Si", "Co", "Co", "Co", "Co", "Co", "Co", "Co", "Si", "Si", "Si", "Si", "Si", "Si", "Si", "Si", "Si", "Si", "Si", "Si", "Si", "Si", "Co", "Co", "Co", "Co", "Co", "Co", "Co", "Si", "Si", "Si", "Si", "Si", "Si", "Si", "Si", "Si", "Si", "Si", "Si", "Si", "Si", "Co", "Co", "Co", "Co", "Co", "Co", "Co", "Si", "Si", "Si", "Si", "Si", "Si", "Si", "Si", "Si", "Si", "Si", "Si", "Si", "Si", "Co", "Co", "Co", "Co", "Co", "Co", "Co", "Si", "Si", "Si", "Si", "Si", "Si", "Si"], "positions_A": [[8.33, 0.292, 22.406], [8.327, 2.192, 24.077], [8.326, 2.2, 20.746], [6.678, 3.15, 22.414], [6.677, 5.053, 24.079], [6.683, 5.051, 20.747], [5.03, 6.0, 22.408], [5.031, 7.907, 24.07], [5.035, 7.907, 20.742], [11.633, 0.287, 22.405], [11.628, 2.189, 24.073], [11.624, 2.189, 20.734], [9.978, 3.144, 22.413], [9.98, 5.049, 24.079], [9.974, 5.046, 20.747], [8.331, 6.003, 22.416], [8.333, 7.911, 24.075], [8.336, 7.905, 20.737], [14.926, 0.295, 22.405], [14.922, 2.196, 24.073], [14.925, 2.202, 20.734], [13.273, 3.144, 22.404], [13.274, 5.049, 24.071], [13.274, 5.047, 20.74], [11.624, 6.002, 22.408], [11.628, 7.91, 24.07], [11.625, 7.909, 20.742], [0.002, -0.002, 17.566], [3.533, 1.226, 17.57], [0.716, 3.668, 17.554], [-2.123, 6.13, 17.549], [7.062, 2.441, 17.554], [4.235, 4.895, 17.564], [1.416, 7.35, 17.565], [2.832, 3.265, 16.884], [6.36, 4.485, 16.895], [3.534, 6.938, 16.886], [5.653, 0.812, 16.885], [0.0, 5.717, 16.896], [-2.832, 8.166, 16.886], [-0.703, 2.04, 16.892], [1.418, 1.633, 16.137], [4.946, 2.853, 16.137], [2.121, 5.304, 16.142], [-0.71, 7.758, 16.138], [-1.413, 4.081, 16.142], [5.654, 6.529, 16.142], [7.776, 0.408, 16.143], [3.534, 6.938, 14.611], [-2.828, 8.162, 14.611], [-0.707, 2.041, 14.611], [6.362, 4.489, 14.611], [5.655, 0.816, 14.611], [2.828, 3.265, 14.611], [0.0, 5.714, 14.611], [1.414, 1.632, 13.831], [4.948, 2.857, 13.831], [2.121, 5.306, 13.831], [-0.707, 7.754, 13.831], [-1.414, 4.081, 13.831], [5.655, 6.53, 13.831], [7.776, 0.408, 13.831], [0.0, 0.0, 13.094], [3.534, 1.224, 13.094], [0.707, 3.673, 13.094], [-2.121, 6.122, 13.094], [7.069, 2.449, 13.094], [4.241, 4.897, 13.094], [1.414, 7.346, 13.094], [2.121, 5.306, 11.531], [5.655, 6.53, 11.531], [7.776, 0.408, 11.531], [4.948, 2.857, 11.531], [-0.707, 7.754, 11.531], [1.414, 1.632, 11.531], [-1.414, 4.081, 11.531], [0.0, 0.0, 10.794], [3.534, 1.224, 10.794], [0.707, 3.673, 10.794], [-2.121, 6.122, 10.794], [7.069, 2.449, 10.794], [4.241, 4.897, 10.794], [1.414, 7.346, 10.794], [3.534, 6.938, 10.006], [-2.828, 8.162, 10.006], [-0.707, 2.041, 10.006], [6.362, 4.489, 10.006], [5.655, 0.816, 10.006], [2.828, 3.265, 10.006], [0.0, 5.714, 10.006], [0.707, 3.673, 8.484], [4.241, 4.897, 8.484], [1.414, 7.346, 8.484], [3.534, 1.224, 8.484], [-2.121, 6.122, 8.484], [-4.948, 8.57, 8.484], [7.069, 2.449, 8.484], [3.534, 6.938, 7.726], [-2.828, 8.162, 7.726], [-0.707, 2.041, 7.726], [6.362, 4.489, 7.726], [5.655, 0.816, 7.726], [2.828, 3.265, 7.726], [0.0, 5.714, 7.726], [2.121, 5.306, 7.053], [5.655, 6.53, 7.053], [7.776, 0.408, 7.053], [4.948, 2.857, 7.053], [-0.707, 7.754, 7.053], [1.414, 1.632, 7.053], [-1.414, 4.081, 7.053]]}}], "run_times": ["starting structure from the learned potential PET-MAD, 2 runs (90 to 111 atoms): 44 to 61 s each on 16 vCPUs (AMD EPYC, Intel Xeon).", "r²SCAN+rVV10 relaxation in our DFT code (90 atoms): 295 s on 16 vCPUs (AMD EPYC).", "r²SCAN+rVV10 single point in our DFT code, 2 runs (90 to 111 atoms): 236 to 308 s each on 60 vCPUs (AMD EPYC).", "r²SCAN+rVV10 single points on the whole and its two parts in our DFT code (90 atoms): 233 s on 16 vCPUs (AMD EPYC).", "r²SCAN+rVV10 relaxation in our DFT code (111 atoms): 266 s on 60 vCPUs (AMD EPYC).", "r²SCAN+rVV10 single points on the whole and its two parts in our DFT code (111 atoms): 74 s on 60 vCPUs (AMD EPYC)."]}